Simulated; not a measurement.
{"formula": "Ti2AuAl3", "space_group": "P6_3/mmc", "property": "orbital make-up of the electronic states", "method": {"name": "r²SCAN, with Löwdin's projections of the states", "program": "our DFT code", "known_error": "In our tests on 61 crystals, our DFT code and VASP agreed within 0.05 eV on a centre and 1 point on a share nine times in ten, but another choice of orbitals often changes a share by 10 to 60% of itself, and typically moves a centre by 0.1 eV, or by 0.3 for an early metal's d and 0.7 for a metal's p."}, "notes": ["Our DFT code projects the states on free atoms' orbitals, made orthogonal by Löwdin's method, and our own script averages over energy, so counts and shares are approximate.", "A shell's centre is the mean energy of the middle 80% of its filled states, over all its element's atoms, and its marks are the means around their 10% and 90% points. Its count includes its share of the bonds, so a formally empty shell has one too.", "Energies are from the Fermi level, and states are counted down to −12 eV, or −17 for Ti 3d and Al 3p. A shell may have gaps between its marks, so its centre is a mean and needn't be a level. Weight in a distant band can pull a mark far out, and the centre too.", "Densities of states are of both spins, and are converged to about 5%, except beside narrow peaks and in dips. Those at the Fermi level are averaged over about 0.1 eV, so beside a steep edge they take in its tail.", "The rest of the states lies in shells that aren't named, such as most elements' outer s, or in no orbital, as between the atoms. Most metals' empty p shells aren't projected on, so their neighbours' counts and shares take in part of that weight.", "These states are calculated without spin–orbit coupling, which would split Au 5d.", "The remaining notes are on the crystal's structure and ground state.", "r²SCAN can give a metal moments that are too large, or that the real one lacks, and can choose the wrong order."], "caution": "The crystal's structure or ground state is in some doubt; see the notes after the results.", "structure": {"cell": {"a": 5.217, "c": 8.168}, "sites": [["Ti", "4f", "1/3", "2/3", 0.073], ["Au", "2a", 0, 0, 0], ["Al", "6h", 0.8276, 0.6552, 0.25]], "relaxed_in": "r²SCAN", "starting_structure": "a calculated one from the Alexandria database"}, "values": {"filled_shells": {"Ti 3d": {"electrons_per_atom": 2.9, "centre_eV": -1.27, "lower_mark_eV": -4.3, "upper_mark_eV": -0.2}, "Au 5d": {"electrons_per_atom": 9.5, "centre_eV": -6.2, "lower_mark_eV": -7.3, "upper_mark_eV": -4.6}, "Al 3p": {"electrons_per_atom": 2.5, "centre_eV": -3.8, "lower_mark_eV": -8.0, "upper_mark_eV": -1.1}}, "states_at_the_fermi_level_per_eV_per_atom": 0.61, "mean_states_per_eV_per_atom_in_ranges_from_the_fermi_level": {"−1.5 to 0 eV": 0.66, "−0.3 to 0 eV": 0.64, "0 to 0.3 eV": 0.53, "0 to 1.5 eV": 0.59}, "shares_at_the_fermi_level_percent": {"Ti 3d": 74, "Al 3p": 12, "Au 5d": 2, "the rest": 11}, "states_at_the_fermi_level_per_eV_per_atom_of_its_element": {"Ti 3d": 1.36, "Au 5d": 0.09, "Al 3p": 0.15}}, "ground_state": {"method": "r²SCAN", "program": "our DFT code", "energy_above_hull_meV_per_atom": 0, "magnetic_order": "ferromagnetic", "kind_of_order_is_decided_in_this_method": false}, "notes_on_the_results": {"notes": ["Within 1.5 eV of the Fermi level the density of states, per eV and atom and averaged over about 0.1 eV, is highest (0.84) at +1.35 eV. Within 1.5 eV of the Fermi level it is lowest (0.37) at +0.85 eV.", "The remaining notes are on the crystal's structure and ground state.", "The magnetic order is undecided, since the lowest states are too close to rank with confidence."]}, "run_times": {"this_property": ["Our DFT code, r²SCAN single point with density of states (12 atoms, 320 k-points, 1,800-point k-mesh for the density of states, spin-polarised): 19 s on 16 vCPUs (AMD EPYC)."]}}